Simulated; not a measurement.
{"series": "Responses to fields and strains: Hf0.5Zr0.5O2 with 2 Ge on cation sites, in a cell of 32 formula units, as a (001) film", "what_changes": "the strain", "about": "These values are gathered from the members' own records, and the series may have further members that aren't given here. A pair of members is compared in the methods that have both. The methods disagree on it if two put it in opposite orders, each by more than any stated margin, and it's otherwise too close to tell if one is within that margin. Signs are counted likewise. A percentage is null where the mean size is within the margin. Agreement between methods doesn't show that they're right.", "quantities": [{"quantity": "the polar phase's static permittivity normal to the film", "methods_and_checks": ["DFT, for one domain at 0 K, from structures that the learned potential PET-MAD proposed. Each functional has its own relaxations. Against measurements, the static permittivity of stress-free cells in r²SCAN+rVV10 had errors of −31 to +145% (8 values) in HfO2 and its alloys and −11 to +27% (6 values) in ZrO2 and its alloys."], "members": [{"member": "-3%", "r²SCAN+rVV10": 22.8, "r²SCAN": 23.4, "PBEsol": 23.7, "LDA": 22.5}, {"member": "-2%", "r²SCAN+rVV10": 25.1, "r²SCAN": 26.0, "PBEsol": 25.8, "LDA": 24.4}, {"member": "-1%", "r²SCAN+rVV10": 25.7, "r²SCAN": 26.9, "PBEsol": 26.4, "LDA": 24.7}, {"member": "0%", "r²SCAN+rVV10": 26.7, "r²SCAN": 28.2, "PBEsol": 27.4, "LDA": 25.3}, {"member": "1%", "r²SCAN+rVV10": 27.8, "r²SCAN": 29.7, "PBEsol": 28.6, "LDA": 26.3}, {"member": "2%", "r²SCAN+rVV10": 29.4, "PBEsol": 30.2, "LDA": 27.4}, {"member": "3%", "note": "No value in r²SCAN+rVV10. It relaxed to a structure nearer to the monoclinic phase."}], "agreement": {"margin": 0.3, "all methods": {"on_each_member's_sign": {"agree": 6, "disagree": 0}, "on_each_pair's_order": {"agree": 14, "disagree": 0, "too_close_to_tell": 1}}, "PBEsol against r²SCAN+rVV10": {"on_each_member's_sign": {"agree": 6, "disagree": 0}, "on_each_pair's_order": {"agree": 15, "disagree": 0}, "mean_difference": 0.767, "mean_absolute_difference_as_percent_of_the_mean_size": 2.9, "mean_absolute_difference_in_changes_between_members_as_percent_of_their_mean_size": 3.3}, "LDA against r²SCAN+rVV10": {"on_each_member's_sign": {"agree": 6, "disagree": 0}, "on_each_pair's_order": {"agree": 14, "disagree": 0, "too_close_to_tell": 1}, "mean_difference": -1.15, "mean_absolute_difference_as_percent_of_the_mean_size": 4.4, "mean_absolute_difference_in_changes_between_members_as_percent_of_their_mean_size": 26.8}, "r²SCAN against r²SCAN+rVV10": {"on_each_member's_sign": {"agree": 5, "disagree": 0}, "on_each_pair's_order": {"agree": 10, "disagree": 0}, "mean_difference": 1.22, "mean_absolute_difference_as_percent_of_the_mean_size": 4.8, "mean_absolute_difference_in_changes_between_members_as_percent_of_their_mean_size": 27.6}}}, {"quantity": "the polar phase's e33, in C/m²", "methods_and_checks": ["DFT, for one domain at 0 K, from structures that the learned potential PET-MAD proposed. Each functional has its own relaxations. Signs are for an axis along the polarisation, as counted from the fluorite structure. This quantity wasn't checked against measurements in HfO2 or ZrO2."], "members": [{"member": "-3%", "r²SCAN+rVV10": -0.49, "r²SCAN": -0.27, "PBEsol": -0.47, "LDA": -0.81}, {"member": "-2%", "r²SCAN+rVV10": -1.16, "r²SCAN": -1.05, "PBEsol": -1.07, "LDA": -1.26}, {"member": "-1%", "r²SCAN+rVV10": -1.47, "r²SCAN": -1.4, "PBEsol": -1.37, "LDA": -1.52}, {"member": "0%", "r²SCAN+rVV10": -1.77, "r²SCAN": -1.76, "PBEsol": -1.66, "LDA": -1.76}, {"member": "1%", "r²SCAN+rVV10": -2.06, "r²SCAN": -2.17, "PBEsol": -1.95, "LDA": -2.0}, {"member": "2%", "r²SCAN+rVV10": -2.45, "PBEsol": -2.32, "LDA": -2.24}, {"member": "3%", "note": "No value in r²SCAN+rVV10. It relaxed to a structure nearer to the monoclinic phase."}], "agreement": {"margin": 0.015, "all methods": {"on_each_member's_sign": {"agree": 6, "disagree": 0}, "on_each_pair's_order": {"agree": 15, "disagree": 0}}, "PBEsol against r²SCAN+rVV10": {"on_each_member's_sign": {"agree": 6, "disagree": 0}, "on_each_pair's_order": {"agree": 15, "disagree": 0}, "mean_difference": 0.0933, "mean_absolute_difference_as_percent_of_the_mean_size": 6.0, "mean_absolute_difference_in_changes_between_members_as_percent_of_their_mean_size": 4.8}, "LDA against r²SCAN+rVV10": {"on_each_member's_sign": {"agree": 6, "disagree": 0}, "on_each_pair's_order": {"agree": 15, "disagree": 0}, "mean_difference": -0.0317, "mean_absolute_difference_as_percent_of_the_mean_size": 8.0, "mean_absolute_difference_in_changes_between_members_as_percent_of_their_mean_size": 24.9}, "r²SCAN against r²SCAN+rVV10": {"on_each_member's_sign": {"agree": 5, "disagree": 0}, "on_each_pair's_order": {"agree": 10, "disagree": 0}, "mean_difference": 0.06, "mean_absolute_difference_as_percent_of_the_mean_size": 7.5, "mean_absolute_difference_in_changes_between_members_as_percent_of_their_mean_size": 20.3}}}, {"quantity": "the polar phase's d33 with its plane clamped, in pm/V", "methods_and_checks": ["DFT, for one domain at 0 K, from structures that the learned potential PET-MAD proposed. Each functional has its own relaxations. Signs are for an axis along the polarisation, as counted from the fluorite structure. This quantity wasn't checked against measurements in HfO2 or ZrO2."], "members": [{"member": "-3%", "r²SCAN+rVV10": -1.24, "r²SCAN": -0.69, "PBEsol": -1.27, "LDA": -2.07}, {"member": "-2%", "r²SCAN+rVV10": -2.75, "r²SCAN": -2.49, "PBEsol": -2.64, "LDA": -2.98}, {"member": "-1%", "r²SCAN+rVV10": -3.62, "r²SCAN": -3.47, "PBEsol": -3.49, "LDA": -3.72}, {"member": "0%", "r²SCAN+rVV10": -4.55, "r²SCAN": -4.58, "PBEsol": -4.43, "LDA": -4.5}, {"member": "1%", "note": "Its own record lists a doubt. The polar phase's softest strain has a modulus of 51 GPa in r²SCAN+rVV10, 34 GPa in r²SCAN, 49 GPa in PBEsol and 65 GPa in LDA, so the constants d that involve it are uncertain.", "r²SCAN+rVV10": -5.61, "r²SCAN": -6.12, "PBEsol": -5.54, "LDA": -5.39}, {"member": "2%", "note": "Its own record lists a doubt. The polar phase's softest strain has a modulus of 28 GPa in r²SCAN+rVV10, 25 GPa in PBEsol and 47 GPa in LDA, so the constants d that involve it are uncertain.", "r²SCAN+rVV10": -7.3, "PBEsol": -7.34, "LDA": -6.41}, {"member": "3%", "note": "No value in r²SCAN+rVV10. It relaxed to a structure nearer to the monoclinic phase."}], "agreement": {"margin": 0.05, "all methods": {"on_each_member's_sign": {"agree": 6, "disagree": 0}, "on_each_pair's_order": {"agree": 15, "disagree": 0}}, "PBEsol against r²SCAN+rVV10": {"on_each_member's_sign": {"agree": 6, "disagree": 0}, "on_each_pair's_order": {"agree": 15, "disagree": 0}, "mean_difference": 0.06, "mean_absolute_difference_as_percent_of_the_mean_size": 2.0, "mean_absolute_difference_in_changes_between_members_as_percent_of_their_mean_size": 3.4}, "LDA against r²SCAN+rVV10": {"on_each_member's_sign": {"agree": 6, "disagree": 0}, "on_each_pair's_order": {"agree": 15, "disagree": 0}, "mean_difference": 0.0, "mean_absolute_difference_as_percent_of_the_mean_size": 9.3, "mean_absolute_difference_in_changes_between_members_as_percent_of_their_mean_size": 25.4}, "r²SCAN against r²SCAN+rVV10": {"on_each_member's_sign": {"agree": 5, "disagree": 0}, "on_each_pair's_order": {"agree": 10, "disagree": 0}, "mean_difference": 0.084, "mean_absolute_difference_as_percent_of_the_mean_size": 8.4, "mean_absolute_difference_in_changes_between_members_as_percent_of_their_mean_size": 22.9}}}, {"quantity": "the monoclinic phase's static permittivity normal to the film, with its long axis (when stress-free) along the film's normal and its twofold axis in the film's plane", "methods_and_checks": ["DFT, for one domain at 0 K, from structures that the learned potential PET-MAD proposed. Each functional has its own relaxations. Against measurements, the static permittivity of stress-free cells in r²SCAN+rVV10 had errors of −31 to +145% (8 values) in HfO2 and its alloys and −11 to +27% (6 values) in ZrO2 and its alloys."], "members": [{"member": "-3%", "r²SCAN+rVV10": 15.2, "r²SCAN": 15.5, "PBEsol": 15.9, "LDA": 15.1}, {"member": "-2%", "r²SCAN+rVV10": 15.4, "r²SCAN": 15.7, "PBEsol": 16.0, "LDA": 15.2}, {"member": "-1%", "r²SCAN+rVV10": 15.6, "r²SCAN": 16.1, "PBEsol": 16.2, "LDA": 15.4}, {"member": "0%", "r²SCAN+rVV10": 16.0, "r²SCAN": 16.5, "PBEsol": 16.7, "LDA": 15.7}], "agreement": {"margin": 0.2, "all methods": {"on_each_member's_sign": {"agree": 4, "disagree": 0}, "on_each_pair's_order": {"agree": 4, "disagree": 0, "too_close_to_tell": 2}}, "r²SCAN against r²SCAN+rVV10": {"on_each_member's_sign": {"agree": 4, "disagree": 0}, "on_each_pair's_order": {"agree": 4, "disagree": 0, "too_close_to_tell": 2}, "mean_difference": 0.4, "mean_absolute_difference_as_percent_of_the_mean_size": 2.6, "mean_absolute_difference_in_changes_between_members_as_percent_of_their_mean_size": 30.8}, "PBEsol against r²SCAN+rVV10": {"on_each_member's_sign": {"agree": 4, "disagree": 0}, "on_each_pair's_order": {"agree": 4, "disagree": 0, "too_close_to_tell": 2}, "mean_difference": 0.65, "mean_absolute_difference_as_percent_of_the_mean_size": 4.2, "mean_absolute_difference_in_changes_between_members_as_percent_of_their_mean_size": 15.4}, "LDA against r²SCAN+rVV10": {"on_each_member's_sign": {"agree": 4, "disagree": 0}, "on_each_pair's_order": {"agree": 4, "disagree": 0, "too_close_to_tell": 2}, "mean_difference": -0.2, "mean_absolute_difference_as_percent_of_the_mean_size": 1.3, "mean_absolute_difference_in_changes_between_members_as_percent_of_their_mean_size": 23.1}}}, {"quantity": "the tetragonal phase's static permittivity normal to the film, with its fourfold axis in the film's plane", "methods_and_checks": ["DFT, for one domain at 0 K, from structures that the learned potential PET-MAD proposed. Each functional has its own relaxations. Against measurements, the static permittivity of stress-free cells in r²SCAN+rVV10 had errors of −31 to +145% (8 values) in HfO2 and its alloys and −11 to +27% (6 values) in ZrO2 and its alloys."], "members": [{"member": "-2%", "r²SCAN+rVV10": 52.5, "r²SCAN": 66.9, "PBEsol": 53.6, "LDA": 40.9}, {"member": "-1%", "note": "In r²SCAN the tetragonal cell has distorted with the cell's own period, and only 50% of the Hf and Zr that could have eight bonds keep them. That can halve its permittivity. The other methods are in a less distorted form.", "r²SCAN+rVV10": 56.1, "r²SCAN": 44.2, "PBEsol": 58.3, "LDA": 50.7}, {"member": "0%", "note": "In every method the tetragonal cell has distorted with the cell's own period, and only 47 to 57% of the Hf and Zr that could have eight bonds keep them. That can halve its permittivity.", "r²SCAN+rVV10": 46.3, "r²SCAN": 68.4, "PBEsol": 44.2, "LDA": 41.1}, {"member": "1%", "note": "In every method the tetragonal cell has distorted with the cell's own period, and only 27 to 47% of the Hf and Zr that could have eight bonds keep them. That can halve its permittivity.", "r²SCAN+rVV10": 39.8, "r²SCAN": 34.3, "PBEsol": 32.3, "LDA": 36.3}, {"member": "2%", "note": "In every method the tetragonal cell has distorted with the cell's own period, and only 0 to 7% of the Hf and Zr that could have eight bonds keep them. That can halve its permittivity.", "r²SCAN+rVV10": 26.1, "r²SCAN": 23.9, "PBEsol": 24.9, "LDA": 25.4}], "agreement": {"margin": 0.4, "all methods": {"on_each_member's_sign": {"agree": 5, "disagree": 0}, "on_each_pair's_order": {"agree": 7, "disagree": 3}}, "r²SCAN against r²SCAN+rVV10": {"on_each_member's_sign": {"agree": 5, "disagree": 0}, "on_each_pair's_order": {"agree": 7, "disagree": 3}, "mean_difference": 3.38, "mean_absolute_difference_as_percent_of_the_mean_size": 25.4, "mean_absolute_difference_in_changes_between_members_as_percent_of_their_mean_size": 120.9}, "PBEsol against r²SCAN+rVV10": {"on_each_member's_sign": {"agree": 5, "disagree": 0}, "on_each_pair's_order": {"agree": 10, "disagree": 0}, "mean_difference": -1.5, "mean_absolute_difference_as_percent_of_the_mean_size": 6.4, "mean_absolute_difference_in_changes_between_members_as_percent_of_their_mean_size": 31.1}, "LDA against r²SCAN+rVV10": {"on_each_member's_sign": {"agree": 5, "disagree": 0}, "on_each_pair's_order": {"agree": 9, "disagree": 0, "too_close_to_tell": 1}, "mean_difference": -5.28, "mean_absolute_difference_as_percent_of_the_mean_size": 12.0, "mean_absolute_difference_in_changes_between_members_as_percent_of_their_mean_size": 32.6}}}, {"quantity": "the monoclinic phase's static permittivity normal to the film, with its long axis (when stress-free) in the film's plane and its twofold axis in the film's plane", "methods_and_checks": ["DFT, for one domain at 0 K, from structures that the learned potential PET-MAD proposed. Each functional has its own relaxations. Against measurements, the static permittivity of stress-free cells in r²SCAN+rVV10 had errors of −31 to +145% (8 values) in HfO2 and its alloys and −11 to +27% (6 values) in ZrO2 and its alloys."], "members": [{"member": "1%", "r²SCAN+rVV10": 21.4, "r²SCAN": 21.9, "PBEsol": 22.3, "LDA": 21.1}, {"member": "2%", "r²SCAN+rVV10": 21.3, "r²SCAN": 21.6, "PBEsol": 22.2, "LDA": 21.0}, {"member": "3%", "r²SCAN+rVV10": 20.9, "r²SCAN": 20.9, "PBEsol": 21.8, "LDA": 20.9}], "agreement": {"margin": 0.2, "all methods": {"on_each_member's_sign": {"agree": 3, "disagree": 0}, "on_each_pair's_order": {"agree": 0, "disagree": 0, "too_close_to_tell": 3}}, "r²SCAN against r²SCAN+rVV10": {"on_each_member's_sign": {"agree": 3, "disagree": 0}, "on_each_pair's_order": {"agree": 2, "disagree": 0, "too_close_to_tell": 1}, "mean_difference": 0.267, "mean_absolute_difference_as_percent_of_the_mean_size": 1.3, "mean_absolute_difference_in_changes_between_members_as_percent_of_their_mean_size": 100.0}, "PBEsol against r²SCAN+rVV10": {"on_each_member's_sign": {"agree": 3, "disagree": 0}, "on_each_pair's_order": {"agree": 2, "disagree": 0, "too_close_to_tell": 1}, "mean_difference": 0.9, "mean_absolute_difference_as_percent_of_the_mean_size": 4.2, "mean_absolute_difference_in_changes_between_members_as_percent_of_their_mean_size": 0.0}, "LDA against r²SCAN+rVV10": {"on_each_member's_sign": {"agree": 3, "disagree": 0}, "on_each_pair's_order": {"agree": 0, "disagree": 0, "too_close_to_tell": 3}, "mean_difference": -0.2, "mean_absolute_difference_as_percent_of_the_mean_size": 0.9, "mean_absolute_difference_in_changes_between_members_as_percent_of_their_mean_size": 60.0}}}]}